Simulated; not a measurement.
{"material": "amorphous Ta₆₅Al₂₇Ti₈ oxide", "nominal_atomic_percent": {"Al": 8.46, "O": 68.65, "Ta": 20.38, "Ti": 2.51}, "how_its_cells_were_made": "The learned potential PET-MAD-S 1.6 cooled 6 melts of about 100 atoms (starting temperature 3800 to 4400 K) at 84 to 98 K/ps, with its pressure corrected to DFT's, to 45% of their starting temperature, and then to 300 K in a few ps. VASP, in r²SCAN+rVV10 without spin, then relaxed each glass's atoms and volume at 0 K. Springs kept the hot anions from pairing. So fast a quench leaves more disorder than a real glass has, and the composition may really crystallise or unmix.", "cell": "Number 5 of 6. One cell's values scatter about the glass's.", "atoms_in_the_cell": {"Al": 8, "O": 68, "Ta": 20, "Ti": 3}, "structure": {"method": "A learned potential's quench, last relaxed in r²SCAN+rVV10 by our DFT code.", "cubic_cell_side_angstrom": 10.921, "positions_angstrom": {"Al": [[4.18, 6.67, 4.77], [8.2, 4.96, 3.76], [2.41, 9.87, 2.28], [3.81, 8.07, 0.14], [10.21, 2.98, 7.32], [7.46, 1.2, 10.05], [5.36, 6.48, 2.27], [2.44, 5.29, 9.81]], "O": [[2.89, 1.25, 9.77], [4.92, 4.39, 8.74], [2.49, 3.39, 2.09], [0.87, 10.01, 3.13], [10.79, 8.11, 1.46], [5.4, 7.88, 1.02], [7.08, 5.9, 2.67], [5.52, 5.31, 0.87], [8.92, 1.94, 10.83], [4.82, 7.72, 3.47], [8.2, 9.08, 1.78], [2.47, 10.76, 6.91], [4.57, 2.02, 0.5], [2.67, 8.49, 1.33], [7.1, 8.8, 10.15], [1.51, 8.64, 5.57], [4.79, 8.23, 5.85], [1.82, 3.91, 4.65], [10.22, 1.67, 8.47], [8.1, 7.26, 8.09], [3.97, 9.43, 9.96], [4.82, 2.42, 3.17], [5.15, 10.86, 5.66], [0.98, 3.06, 6.78], [7.22, 5.25, 7.04], [9.46, 9.47, 7.19], [3.22, 9.96, 3.88], [6.29, 2.34, 9.48], [9.96, 0.32, 1.52], [7.21, 5.1, 10.03], [6.69, 0.28, 0.42], [10.81, 6.91, 7.02], [4.22, 3.81, 5.49], [9.73, 2.75, 5.66], [4.16, 5.4, 3.32], [1.11, 10.55, 9.56], [2.31, 8.48, 8.21], [6.95, 9.41, 4.26], [9.36, 10.32, 10.07], [0.62, 2.1, 0.19], [9.91, 7.95, 9.6], [8.83, 4.03, 2.37], [6.28, 2.36, 6.85], [6.81, 9.26, 7.23], [7.01, 2.92, 1.16], [2.24, 1.45, 4.56], [2.16, 5.4, 8.02], [7.04, 3.86, 4.52], [10.56, 2.3, 3.05], [9.69, 4.54, 7.84], [4.69, 0.57, 8.32], [5.39, 10.52, 2.46], [9.61, 9.28, 4.18], [7.65, 1.26, 2.83], [5.49, 7.04, 8.51], [3.65, 6.46, 10.32], [2.98, 3.67, 10.27], [5.5, 5.96, 5.67], [3.4, 2.83, 7.64], [9.26, 5.46, 5.05], [7.54, 0.16, 8.62], [7.82, 0.34, 5.9], [7.95, 7.52, 5.7], [0.93, 5.81, 10.52], [2.57, 0.52, 1.53], [2.78, 6.17, 5.76], [9.03, 5.92, 0.66], [0.08, 0.49, 5.33]], "Ta": [[1.69, 7.38, 6.89], [2.45, 2.13, 0.67], [10.04, 9.58, 2.39], [7.4, 4.8, 0.95], [9.13, 6.02, 6.85], [0.41, 2.34, 4.74], [10.61, 0.79, 10.02], [4.44, 2.46, 9.27], [8.4, 9.48, 5.59], [10.44, 6.91, 0.06], [5.78, 1.43, 1.92], [5.12, 9.53, 4.28], [8.98, 2.09, 1.89], [6.1, 4.06, 6.04], [6.32, 7.33, 6.88], [1.78, 10.61, 5.16], [2.91, 10.43, 8.79], [8.43, 9.13, 8.8], [6.3, 0.48, 7.08], [2.55, 4.1, 6.6]], "Ti": [[3.46, 3.7, 3.59], [6.68, 9.34, 0.89], [5.46, 5.7, 9.78]]}}, "density": {"method": "The volume that VASP's r²SCAN+rVV10 gave after the learned potential's quench.", "known_error": "It was 4% from the measured density (root mean square) in 45 oxide glasses and dense films.", "g_per_cm3": 6.46}, "thermal_conductivity": {"method": "Calculated by the harmonic theory of Allen and Feldman, in r²SCAN+rVV10 without spin, by our plane-wave PAW DFT code. That relaxed the cell's atoms again at its volume, to 0.003 eV/Å, and found its force constants by perturbation theory, at 500 eV and Γ. They were interpolated to 4×4×4 wavevectors, with the long-ranged forces of the Born charges. A mode's diffusivity sums its couplings to the others by the heat flux, and we gave that sum's delta function a Gaussian's standard deviation of 1.2 meV, which is four spacings of the lower half of the modes. The modes have Bose–Einstein statistics, and the structure is frozen at every temperature. Anharmonicity, the long free paths of sound waves, any electrons' heat and a film's interfaces are left out.", "known_error": "It usually reads low, and it failed its check on films. For about 55 bulk oxide glasses at room temperature, it gave a median 0.8 of the measured value, and 0.65 to 1.1 for eight in ten. About a quarter of those were measured as diffusivities, which we multiplied by our own heat capacities. For 19 oxide and nitride films the median was 0.8 too, but that range was 0.5 to 1.6, and it predicted the changes between one laboratory's films no better than assuming none. In–Zn and In–Ga–Zn oxides read 0.45 to 0.75, and no oxide of Hf or Zr could be checked. Other temperatures are nearly unchecked, and the cold values can be much lower still, as Si₃N₄'s was at 100 K.", "cautions": ["Some of these results are doubtful; see the notes after them."], "at_300_k_w_per_m_k": 0.728, "along_x_y_and_z_at_300_k_w_per_m_k": [0.69, 0.738, 0.757], "by_temperature_w_per_m_k": {"100 K": 0.354, "150 K": 0.49, "200 K": 0.592, "250 K": 0.669, "300 K": 0.728, "400 K": 0.808, "500 K": 0.856, "600 K": 0.886}, "notes_on_the_results": {"cautions": ["In this cell, some interpolated modes away from Γ are imaginary, and are left out."]}}, "dielectric_response": {"method": "Perturbation theory in r²SCAN+rVV10 by our DFT code, on a shifted 2×2×2 mesh, with the ions' part from the harmonic modes at Γ. One soft mode can dominate that part in a cell.", "known_error": "These weren't themselves checked against measurements. In 356 oxide cells both constants were a median 2% above those of a method in VASP, whose static constant erred by about 25% against measured oxides. That one was 1.6 to 1.8 times too high for five of nine films with much La or Zr, and only 0.4 to 0.6 of the four highest measured constants, those of Nb₂O₅, SrTa₂O₆, LaLuO₃ and a bismuth borate.", "electronic_dielectric_constant": 4.0, "static_dielectric_constant": 15.2, "mean_born_charges_e": {"Al": 3.17, "O": -2.32, "Ta": 5.89, "Ti": 4.79}}, "run_times": ["r²SCAN+rVV10 relaxation, perturbation theory with a field and Allen–Feldman sums in our DFT code (99 atoms): 474 s on 16 vCPUs (AMD EPYC)."]}